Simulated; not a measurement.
{"formula": "YCuS2", "space_group": "Pnma", "property": "core-level shift in X-ray photoemission", "of": {"line": "Cu 2p", "reference": "copper, in space group 225"}, "method": {"name": "r²SCAN without spin–orbit coupling, with a core electron taken out of one atom in a supercell of 64 atoms, and the valence electrons relaxed (ΔSCF). Our own script subtracts the reference crystal's result", "program": "VASP 6.6.1, with our DFT code and pydefect 0.10.1 for a charged supercell's images", "known_error": "In our tests on 31 lines of mostly covalent crystals with a gap and no oxygen or halogen, it missed the measured shifts by 0.3 eV on average, usually too high, and by about 0.9 in diamond, AlN and ZnS, while in ionic oxides most shifts were about 1 eV too high."}, "notes": ["The hole leaves the supercell charged. The screening part includes a correction of +0.25 eV for its periodic images, with the electrons' permittivity of 6.5 to 7.4 that our DFT code gives in r²SCAN.", "Counted from the valence band's top, as the known error's measurements of such crystals are too, a shift tells as much of that top as of the atom's charge. Counted from the Fermi level, as most spectra are, the line would lie higher by up to that top's real distance from the conduction band. The top is r²SCAN's, whose error differs between kinds of state, so a small shift between two crystals with unlike tops may be the functional's.", "A positive shift is a higher binding energy than the reference's. The initial-state part is from the level's depth in the ground state, and the screening part is positive where the hole is screened less well than in the reference. Satellites, vibrations and surfaces are left out.", "The level's depth is from the crystal's own cell, and the screening part from two runs of the supercell with the same settings, with the hole and without. There the hole's atom is a species of its own, and the others may have softer PAW files.", "The reference was calculated at its measured structure.", "The remaining notes are on the crystal's structure and ground state.", "r²SCAN puts Cu's and Ag's filled d levels too high, so such a compound's gap is typically 0.6 to 1.1 eV too narrow, and can close."], "structure": {"cell": {"a": 13.454, "b": 3.946, "c": 6.245}, "sites": [["Y", "4c", 0.1345, 0.25, 0.0023], ["Cu", "4c", 0.4565, 0.25, 0.1218], ["S", "4c", 0.2979, 0.25, 0.2562], ["S", "4c", 0.4612, 0.25, 0.7461]], "relaxed_in": "r²SCAN", "starting_structure": "a measured one from the Crystallography Open Database"}, "values": {"binding_energy_from_the_valence_band_top_eV": 932.27, "binding_energy_shift_eV": -0.43, "initial_state_part_eV": -1.44, "screening_part_eV": 1.01, "counted_from": "the valence band's top", "reference_counted_from": "the Fermi level"}, "ground_state": {"method": "r²SCAN", "program": "our DFT code", "energy_above_hull_meV_per_atom": 0, "magnetic_order": "none"}, "run_times": {"this_property": ["Our DFT code, r²SCAN DFPT permittivity and Born charges with their ground state (16 atoms, 64 k-points, 64-point k-mesh for the density and further k-points of its own for the field's response): 40 s on 16 vCPUs (AMD EPYC).", "pydefect, image-charge correction: 2 s on 4 vCPUs (Intel Xeon).", "Its runs, timed or not, include those on its reference."]}}